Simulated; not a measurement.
{"formula": "MnPd3Te8", "space_group": "C2/m", "property": "band gap", "method": {"name": "HSE06, without phonons or spin–orbit coupling", "program": "dft", "known_error": "In our tests HSE06 left no gap in two magnets that are measured to have one of about 1 eV or more."}, "notes": ["The calculation keeps the crystal's symmetry, so it could miss a gap that needs orbitals or charges to order, or atoms to pair.", "The remaining notes are on the crystal's structure and ground state.", "r²SCAN+rVV10 can give a metal moments that are too large, or that the real one lacks, and can choose the wrong order."], "caution": "The crystal's structure or ground state is in some doubt; see the notes after the results.", "values": {"band_gap_eV": 0.0}, "structure": {"cell": {"a": 10.589, "b": 8.085, "c": 8.764, "beta": 127.1}, "sites": [["Mn", "2a", 0, 0, 0], ["Pd", "2b", 0, 0.5, 0], ["Pd", "4f", 0.25, 0.25, 0.5], ["Te", "4i", 0.0387, 0, 0.3369], ["Te", "4i", 0.4634, 0, 0.6655], ["Te", "8j", 0.2158, 0.2506, 0.1661]], "relaxed_in": "r²SCAN+rVV10", "starting_structure": "a calculated one from the Alexandria database"}, "ground_state": {"method": "r²SCAN+rVV10", "program": "dft", "energy_above_hull_meV_per_atom": 18, "band_gap_eV": 0.0, "band_gap_with_spin_orbit_eV": 0.0, "magnetic_order": "antiferromagnetic", "kind_of_order_is_decided_in_this_method": false}, "notes_on_the_results": {"notes": ["The remaining notes are on the crystal's structure and ground state.", "The magnetic order is undecided, since the lowest states are too close to rank with confidence."]}, "run_times": {"this_property": ["HSE06 single point with band energies, 2 runs (24 atoms, 24 k-points, bands at 13 k-points, spin-polarised): 96 s to 2.1 min each on 32 vCPUs (AMD EPYC).", "PBEsol+U single point, 2 runs (24 atoms, 6 k-points, spin-polarised): 23 to 24 s each on 4 vCPUs (Intel Xeon 6975P-C).", "PBEsol+U search for the lowest filling of the orbitals (24 atoms, 6 k-points, spin-polarised, light settings): 53 s on 4 vCPUs (Intel Xeon Platinum 8488C).", "Together these used 2.1 vCPU-hours."]}}